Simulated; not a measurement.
{"film": "amorphous CaMgSi₂O₆", "guest": "Mo", "method": "Plane-wave PAW DFT in our DFT code, at Γ, in fixed periodic cells with one added atom of the guest. Many starts were proposed by a learned potential, and r²SCAN found every structure here, with a cutoff of 330 eV, coarse grids and a held total spin. Energies are single points at those structures, with a free spin and the program's search for lower electronic states, in r²SCAN, r²SCAN+rVV10 and PBEsol at 570 eV, and in HSE06 and DD-PBE0 at 510 eV. (The cutoffs are smooth, and the program's warnings quote their upper ends, 10% higher.) Another method may prefer another site, spin or path than r²SCAN's. DD-PBE0 is PBE0 with 1/ε∞ of exact exchange, here 0.38. A full shell with a wide gap was tested for a magnetic state only in r²SCAN. There is no spin–orbit coupling, and no thermal or zero-point term. A cell's highest filled and lowest empty Kohn–Sham levels are given where they lie at the guest, shifted for its images, which can put them outside the gap.", "cells": "The film is modelled by 6 periodic cells, with no surface, which were chosen from 8 for a low energy, a wide gap and few dangling bonds. First the learned potential PET-MAD-S 1.6 quenched them from the melt at a median rate of about 70 K/ps, with springs to keep hot anions from pairing. r²SCAN, in an earlier build of our DFT code, then aged each by keeping whichever of over 100 local disturbances lowered it, and r²SCAN+rVV10 relaxed it to zero stress. This record uses 2 of them.", "check_against_measurements": "We found no measured energy of solution or charge level to check these against. Ten ions' bonds in silica, two silicate glasses and As₂Se₃ were a mean of 3.7% from those in X-ray absorption, and mostly too long, which missed our mark of 3%. The measured ions have compensating charges nearby, which these lack, and six are in a glass of another composition.", "known_errors": "Cells scatter by a median 0.14 eV, and in 10 trials another seed's first search moved the stablest energy by a mean of 0.15 eV (each about 6% of a typical one), and at worst by 0.65 eV. In cells four times as large, 9 energies at charge +1 moved by a mean of 0.02 eV (about 1%), 16 at +2 by 0.10 eV (2%), and 10 at higher charges by 0.25 eV (5%), and at worst by 0.53 eV. About a tenth of charged sites have a potential that is centred away from the guest, and can be further off. VASP's r²SCAN, at the same structures, differed from 21 energies of solution by a mean of 0.04 eV (1.5%). A search twice as hard found a site over 0.1 eV lower for 16 of 81 charges, and ended that much higher for 3. Real films have rarer and deeper sites, and other defects, than a few small cells do, and their density may differ.", "film_alone": {"atoms_in_a_cell": {"Ca": 11, "Mg": 11, "O": 66, "Si": 22}, "density_g_per_cm3": 2.88, "r²SCAN_permittivity_at_Γ_as_a_median_of_three_cells": {"static": 7.91, "optical": 2.63}, "gap_at_Γ_eV": {"r²SCAN": 4.8, "r²SCAN+rVV10": 4.7, "PBEsol": 4.13, "HSE06": 5.9, "DD-PBE0": 7.95}}, "definitions": "An energy of solution is that of moving one atom from its own crystal (bcc Mo, relaxed in each semilocal method on a dense mesh), or from the vacuum, to the lowest site found in a cell. Any electrons go to or from the middle of that method's gap. A real contact sets another Fermi level, and each eV higher adds the charge × 1 eV, so a negative energy needn't mean that the metal dissolves. A charge is the whole cell's, and needn't be the guest's oxidation state. Its images are corrected by Kumagai and Oba's scheme. Charges from 0 to +4 were tried. A learned potential relaxed over 100 starts in a cell, in its voids and its bonds, and at each charge r²SCAN relaxed the lowest few and some others. In cell 1 r²SCAN also started from low sites found there for In, Ni and Mg. In cell 2 r²SCAN also started from low sites found there for Co and Mn. The guest replaces no atom, so a slow reaction with the film could end lower. A charge has values only if r²SCAN leaves no loose electron, hole or spin in the film in at least half of the cells, though the film's own bonds may take up or give a pair of electrons. A level under 0 or over the gap lies in a band. Two of the film's atoms count as bonded up to 0.33 Å over their covalent radii's sum, unless both are Si, Ge, B or P and they share two or more N, O or C neighbours. A bond is listed as broken or made only if their distance also changes by over 0.5 Å, and a metal's contacts with metals, Si or Ge aren't listed.", "stablest_charge_at_mid-gap": {"r²SCAN": "+3", "r²SCAN+rVV10": "+3", "PBEsol": "+3", "HSE06": "+3", "DD-PBE0": "+3"}, "its_mean_energy_of_solution_eV": {"from_its_crystal": {"r²SCAN": 1.27, "r²SCAN+rVV10": 1.06, "PBEsol": 1.87}, "from_the_free_atom": {"r²SCAN": -4.35, "r²SCAN+rVV10": -4.93, "PBEsol": -5.25, "HSE06": -4.9, "DD-PBE0": -5.54}}, "references'_moments_μB": {"the_free_atom": 6.0}, "mean_charge_levels_over_the_valence_edge_eV": {"r²SCAN": {"+4/+3": 0.94, "+3/+1": 2.93, "+1/0": 3.61}, "r²SCAN+rVV10": {"+4/+3": 0.93, "+3/+1": 2.93, "+1/0": 3.6}, "PBEsol": {"+4/+3": 1.05, "+3/+1": 2.56, "+1/0": 3.23}, "HSE06": {"+4/+3": 1.65, "+3/+1": 3.79, "+1/0": 4.44}, "DD-PBE0": {"+4/+3": 2.65, "+3/+1": 5.09, "+1/0": 5.7}}, "methods_agree_on": {"the_stablest_charge": true, "the_sign_from_its_crystal": true, "the_sign_from_the_free_atom": true}, "by_charge": {"0": {"mean_from_its_crystal_eV": {"r²SCAN": 3.53, "r²SCAN+rVV10": 3.46, "PBEsol": 4.04}, "mean_from_the_free_atom_eV": {"r²SCAN": -2.08, "r²SCAN+rVV10": -2.52, "PBEsol": -3.08, "HSE06": -1.74, "DD-PBE0": -1.6}, "r²SCAN_lowest_sites": {"cell 1": {"from_its_crystal_eV": 3.32, "film's_bonds_changed": {"broken": {"Ca–O": 20, "Mg–O": 13, "Si–O": 4}, "made": {"Ca–O": 19, "Mg–O": 12, "Si–O": 3}}, "neighbours_Å": "O 1.95, O 2.21, O 2.28, O 2.40, Si 2.45, O 2.67, Mg 3.01", "guest's_Bader_charge_e": 0.88, "cell's_moment_μB": 2.0, "guest's_Hirshfeld_moment_μB": 1.53, "highest_filled_level": {"over_the_film's_valence_edge_eV": 3.32, "share_on_the_guest": 0.68}, "lowest_empty_level": {"over_the_film's_valence_edge_eV": 4.93, "share_on_the_guest": 0.38}, "atoms_within_3.6_Å_of_the_guest_xyz": "O -0.60 -1.60 -0.94; O 1.93 -0.29 -1.04; O 1.39 1.75 0.46; O -2.13 -0.08 1.10; Si -1.96 1.04 -1.04; O 1.55 -1.89 1.09; Si 2.55 1.09 -0.49; Mg -2.37 -1.75 -0.11; Ca 0.51 -0.41 -2.91; Mg 0.62 -1.08 2.74; Si -1.78 0.28 2.64; O -0.68 1.43 2.90; O -3.11 -0.14 -1.28; Mg 1.49 2.03 2.48; Ca 0.90 -3.23 -1.16; O -1.77 1.68 -2.61"}, "cell 2": {"from_its_crystal_eV": 3.75, "film's_bonds_changed": {"broken": {"Si–O": 2}, "made": {"Ca–O": 1, "Mg–O": 1}}, "neighbours_Å": "O 2.06, O 2.31, O 2.35, Si 2.53, O 2.63", "guest's_Bader_charge_e": 1.08, "cell's_moment_μB": 4.0, "guest's_Hirshfeld_moment_μB": 3.22, "highest_filled_level": {"over_the_film's_valence_edge_eV": 3.07, "share_on_the_guest": 0.64}, "lowest_empty_level": {"over_the_film's_valence_edge_eV": 4.61, "share_on_the_guest": 0.54}, "atoms_within_3.6_Å_of_the_guest_xyz": "O -1.37 0.70 1.38; O 1.70 -0.89 -1.28; O -0.65 2.09 -0.85; Si 1.30 -1.00 1.93; O -0.65 -2.55 -0.12; Si -0.58 2.07 1.81; Si 2.06 0.48 -2.07; O 2.40 1.60 -0.85; O 0.70 0.91 -2.82; O 0.76 2.70 1.25; Mg 1.51 -2.66 -0.44; Mg 0.96 3.13 -0.72; O 2.61 -0.04 2.21; O 1.86 -2.48 1.47; Si -2.05 2.44 -1.49; Ca -0.91 -0.53 -3.36; Mg -1.11 -2.85 1.82"}}}, "+1": {"mean_from_its_crystal_eV": {"r²SCAN": 2.32, "r²SCAN+rVV10": 2.21, "PBEsol": 2.87}, "mean_from_the_free_atom_eV": {"r²SCAN": -3.29, "r²SCAN+rVV10": -3.77, "PBEsol": -4.25, "HSE06": -3.22, "DD-PBE0": -3.32}, "r²SCAN_lowest_sites": {"cell 1": {"from_its_crystal_eV": 2.09, "charge_correction_in_that_eV": 0.23, "film's_bonds_changed": {"broken": {"Ca–O": 21, "Mg–O": 13, "Si–O": 4}, "made": {"Ca–O": 19, "Mg–O": 13, "Si–O": 3}}, "neighbours_Å": "O 1.96, O 2.14, O 2.18, O 2.32, O 2.35, Si 2.51", "guest's_Bader_charge_e": 1.46, "cell's_moment_μB": 3.0, "guest's_Hirshfeld_moment_μB": 2.33, "highest_filled_level": {"over_the_film's_valence_edge_eV": 2.35, "share_on_the_guest": 0.67}, "lowest_empty_level": {"over_the_film's_valence_edge_eV": 4.02, "share_on_the_guest": 0.54}, "atoms_within_3.6_Å_of_the_guest_xyz": "O -0.58 -1.51 -1.10; O 1.83 -0.20 -1.08; O -1.87 -0.21 1.09; O 1.38 1.80 0.47; O 1.28 -1.51 1.27; Si -1.99 1.07 -1.09; Si 2.54 1.14 -0.50; Mg -2.32 -1.77 -0.16; Ca 0.54 -0.41 -3.03; O -0.47 1.03 2.97; Si -1.77 0.11 2.68; Mg 0.56 -1.03 3.13; O -3.13 -0.12 -1.23; Mg 1.65 1.82 2.48; O -1.73 1.64 -2.66"}, "cell 2": {"from_its_crystal_eV": 2.55, "charge_correction_in_that_eV": 0.23, "film's_bonds_changed": {"broken": {"Ca–O": 1, "Mg–O": 2, "Si–O": 2}, "made": {"Mg–O": 3}}, "neighbours_Å": "O 2.07, O 2.14, O 2.16, O 2.19, Si 2.61", "guest's_Bader_charge_e": 1.47, "cell's_moment_μB": 3.0, "guest's_Hirshfeld_moment_μB": 2.51, "highest_filled_level": {"over_the_film's_valence_edge_eV": 1.63, "share_on_the_guest": 0.69}, "lowest_empty_level": {"over_the_film's_valence_edge_eV": 3.78, "share_on_the_guest": 0.44}, "atoms_within_3.6_Å_of_the_guest_xyz": "O -1.07 0.68 1.63; O 0.94 0.01 -1.93; O -0.43 -2.11 -0.02; O -0.32 2.05 -0.70; Si 1.40 -0.82 2.04; Si -0.29 2.03 2.12; Si 2.55 0.14 -1.62; O 1.06 2.54 1.48; O 2.68 1.53 -0.63; Si -1.74 2.49 -1.31; O 1.59 -2.43 1.74; O 3.07 -1.15 -0.86; Ca -0.79 -0.61 -3.25; Mg 1.28 3.12 -0.45; Si -1.03 -3.04 -1.22; O -3.40 -0.57 0.26; O -1.98 1.39 -2.50; Mg -0.64 -2.91 1.92; Mg -2.84 -0.09 2.19"}}}, "+2": {"mean_from_its_crystal_eV": {"r²SCAN": 2.01, "r²SCAN+rVV10": 1.86, "PBEsol": 2.54}, "mean_from_the_free_atom_eV": {"r²SCAN": -3.6, "r²SCAN+rVV10": -4.13, "PBEsol": -4.58, "HSE06": -3.84, "DD-PBE0": -4.19}, "r²SCAN_lowest_sites": {"cell 1": {"from_its_crystal_eV": 2.08, "charge_correction_in_that_eV": 0.81, "film's_bonds_changed": {"broken": {"Ca–O": 21, "Mg–O": 14, "Si–O": 4}, "made": {"Ca–O": 18, "Mg–O": 13, "Si–O": 3}}, "neighbours_Å": "O 1.83, O 2.07, O 2.15, O 2.19, O 2.47, Si 2.49", "guest's_Bader_charge_e": 1.73, "cell's_moment_μB": 2.0, "guest's_Hirshfeld_moment_μB": 1.55, "highest_filled_level": {"over_the_film's_valence_edge_eV": 1.25, "share_on_the_guest": 0.6}, "lowest_empty_level": {"over_the_film's_valence_edge_eV": 2.51, "share_on_the_guest": 0.65}, "atoms_within_3.6_Å_of_the_guest_xyz": "O -0.53 -1.41 -1.05; O -1.77 -0.25 1.04; O 1.70 -0.28 -1.29; O 1.44 1.63 0.28; O 1.51 -1.58 1.16; Si -1.90 1.08 -1.20; Si 2.62 0.92 -0.69; O -0.25 1.00 2.71; Mg -2.42 -1.73 -0.18; Si -1.60 0.10 2.63; Mg 0.76 -1.11 3.02; O -3.04 -0.10 -1.30; Ca 0.67 -0.32 -3.30; Mg 1.86 1.74 2.31; O -1.50 1.54 -2.76; Ca 1.13 -3.02 -1.40"}, "cell 2": {"from_its_crystal_eV": 1.95, "charge_correction_in_that_eV": 0.36, "film's_bonds_changed": {"broken": {"Ca–O": 13, "Mg–O": 8, "Si–O": 4}, "made": {"Ca–O": 15, "Mg–O": 13, "Si–O": 3}}, "neighbours_Å": "O 2.11, O 2.17, O 2.26, O 2.28, O 2.67, O 2.71", "guest's_Bader_charge_e": 1.43, "cell's_moment_μB": 4.0, "guest's_Hirshfeld_moment_μB": 3.31, "highest_filled_level": {"over_the_film's_valence_edge_eV": 2.55, "share_on_the_guest": 0.71}, "atoms_within_3.6_Å_of_the_guest_xyz": "O 1.91 -0.67 -0.61; O -0.99 -1.56 1.14; O -2.07 0.62 0.65; O 0.63 1.70 -1.38; O -1.72 -0.45 -1.99; O 1.66 1.89 1.01; Si -2.49 -0.90 1.05; Si 1.78 2.42 -0.48; Mg -1.07 2.69 -1.50; Mg -1.75 2.15 1.76; Si 2.34 -0.90 -2.15; O 2.05 -1.68 2.06; O -0.88 3.29 0.34; O -0.25 1.74 2.96; Ca 3.31 0.39 1.05; Ca -0.09 -3.49 0.33; Si -2.57 -1.85 -1.70"}}}, "+3": {"mean_from_its_crystal_eV": {"r²SCAN": 1.27, "r²SCAN+rVV10": 1.06, "PBEsol": 1.87}, "mean_from_the_free_atom_eV": {"r²SCAN": -4.35, "r²SCAN+rVV10": -4.93, "PBEsol": -5.25, "HSE06": -4.9, "DD-PBE0": -5.54}, "r²SCAN_lowest_sites": {"cell 1": {"from_its_crystal_eV": 1.22, "charge_correction_in_that_eV": 1.51, "film's_bonds_changed": {"broken": {"Ca–O": 8, "Mg–O": 1}, "made": {"Ca–O": 5, "Mg–O": 1}}, "neighbours_Å": "O 2.09, O 2.11, O 2.13, O 2.16, O 2.21, O 2.23", "guest's_Bader_charge_e": 1.93, "cell's_moment_μB": 3.0, "guest's_Hirshfeld_moment_μB": 2.43, "highest_filled_level": {"over_the_film's_valence_edge_eV": 1.16, "share_on_the_guest": 0.67}, "lowest_empty_level": {"over_the_film's_valence_edge_eV": 3.6, "share_on_the_guest": 0.52}, "atoms_within_3.6_Å_of_the_guest_xyz": "O -0.80 -1.84 0.58; O 0.71 1.98 -0.17; O 1.99 -0.65 0.36; O 0.38 0.28 2.11; O -0.28 -0.34 -2.16; O -2.03 0.57 0.71; Si 1.94 -0.29 1.99; Mg -1.45 -0.78 2.43; Ca -1.07 2.26 2.00; Si -1.78 -0.96 -2.60; O -2.91 -0.27 -1.66; Si -3.33 0.57 -0.33; Ca 0.85 2.09 -2.61; Ca 1.68 -1.76 -2.53; Si -0.58 -3.42 0.72"}, "cell 2": {"from_its_crystal_eV": 1.31, "charge_correction_in_that_eV": 1.16, "film's_bonds_changed": {"broken": {"Ca–O": 12, "Mg–O": 7, "Si–O": 4}, "made": {"Ca–O": 13, "Mg–O": 12, "Si–O": 3}}, "neighbours_Å": "O 2.07, O 2.14, O 2.17, O 2.22, O 2.22, O 2.27", "guest's_Bader_charge_e": 1.92, "cell's_moment_μB": 3.0, "guest's_Hirshfeld_moment_μB": 2.48, "highest_filled_level": {"over_the_film's_valence_edge_eV": 0.73, "share_on_the_guest": 0.67}, "lowest_empty_level": {"over_the_film's_valence_edge_eV": 3.52, "share_on_the_guest": 0.37}, "atoms_within_3.6_Å_of_the_guest_xyz": "O 1.80 -0.86 -0.54; O -0.79 -1.61 1.18; O 0.68 1.56 -1.36; O -2.01 0.50 0.81; O 1.44 1.37 1.00; O -1.46 -0.59 -1.65; Si -2.34 -1.04 1.22; Si 1.81 2.18 -0.36; Mg -1.00 2.64 -1.32; O -0.75 3.09 0.55; Mg -1.74 2.01 1.95; Si 2.38 -1.12 -2.04; Si -2.39 -2.04 -1.47; O -0.24 1.50 3.12; O 1.53 -0.35 -3.20; Ca 3.41 0.15 1.14; O 2.17 -1.86 2.19; O -3.15 -1.75 -0.03"}}}, "+4": {"mean_from_its_crystal_eV": {"r²SCAN": 2.73, "r²SCAN+rVV10": 2.48, "PBEsol": 2.88}, "mean_from_the_free_atom_eV": {"r²SCAN": -2.88, "r²SCAN+rVV10": -3.51, "PBEsol": -4.23, "HSE06": -3.59, "DD-PBE0": -4.22}, "r²SCAN_lowest_sites": {"cell 1": {"from_its_crystal_eV": 2.46, "charge_correction_in_that_eV": 2.78, "film's_bonds_changed": {"broken": {"Ca–O": 9, "Mg–O": 2}, "made": {"Ca–O": 7, "Mg–O": 1}}, "neighbours_Å": "O 1.99, O 2.02, O 2.03, O 2.08, O 2.13, O 2.15", "guest's_Bader_charge_e": 2.32, "cell's_moment_μB": 2.0, "guest's_Hirshfeld_moment_μB": 1.61, "highest_filled_level": {"over_the_film's_valence_edge_eV": 0.06, "share_on_the_guest": 0.62}, "lowest_empty_level": {"over_the_film's_valence_edge_eV": 1.03, "share_on_the_guest": 0.64}, "atoms_within_3.6_Å_of_the_guest_xyz": "O 0.76 1.82 -0.27; O 1.83 -0.77 0.36; O -0.72 -1.83 0.53; O -1.92 0.55 0.58; O -0.27 -0.38 -2.08; O 0.37 0.28 2.10; Si 1.92 -0.31 2.00; Mg -1.40 -0.85 2.49; Ca -1.12 2.26 2.09; Si -1.74 -1.02 -2.60; Si -3.30 0.53 -0.41; O -2.91 -0.35 -1.70; Si -0.51 -3.43 0.71; Ca 1.70 -1.83 -2.58"}, "cell 2": {"from_its_crystal_eV": 3.01, "charge_correction_in_that_eV": 2.44, "film's_bonds_changed": {"broken": {"Ca–O": 14, "Mg–O": 7, "Si–O": 4}, "made": {"Ca–O": 13, "Mg–O": 12, "Si–O": 3}}, "neighbours_Å": "O 1.91, O 2.04, O 2.10, O 2.12, O 2.14, O 2.31", "guest's_Bader_charge_e": 2.3, "cell's_moment_μB": 2.0, "guest's_Hirshfeld_moment_μB": 1.64, "highest_filled_level": {"over_the_film's_valence_edge_eV": -0.3, "share_on_the_guest": 0.62}, "lowest_empty_level": {"over_the_film's_valence_edge_eV": 0.75, "share_on_the_guest": 0.65}, "atoms_within_3.6_Å_of_the_guest_xyz": "O 1.41 -1.06 -0.72; O 1.31 1.25 0.94; O -0.76 -1.62 1.10; O -1.93 0.46 0.75; O 0.63 1.50 -1.39; O -1.48 -0.60 -1.66; Si 1.76 2.14 -0.40; Si -2.32 -1.09 1.19; Mg -1.07 2.63 -1.36; O -0.78 3.04 0.52; Mg -1.80 2.00 1.93; Si 2.24 -1.18 -2.17; O -0.29 1.44 3.06; Si -2.43 -2.06 -1.50; O 2.13 -1.85 2.13"}}}}, "doubts": ["The cells are too small for a higher charge, which may be stabler.", "Some of these results are doubtful; see the notes after them."], "notes_on_the_results": {"doubts": ["At charge +2, the cells' sites rank quite differently in PBEsol and DD-PBE0 than in r²SCAN, so the mean there is probably too high, and its levels unsure."]}, "run_times": ["the guest's starting places, by geometry alone, 2 runs: 10 to 36 s each on 4 vCPUs (Intel Xeon).", "relaxations with a learned potential, and not DFT, 20 runs (111 atoms): 4 to 64 s each on one shared H100.", "relaxations at each charge, in r²SCAN at the searches' cutoff, in our DFT code, 2 runs (111 atoms): 283 to 376 s each on one H100.", "relaxations at each charge, in r²SCAN at the searches' cutoff, in our DFT code, 12 runs (111 atoms): 612 to 2,677 s each on 4 vCPUs (AMD EPYC, AMD EPYC 9755).", "single points in r²SCAN, then r²SCAN+rVV10, then PBEsol, with the search for lower states, in our DFT code, 12 runs (110 to 111 atoms): 50 to 295 s each on 8 vCPUs (AMD EPYC, AMD EPYC 9755, Intel Xeon).", "single points in HSE06, then DD-PBE0, with the search for lower states, in our DFT code, 2 runs (110 atoms): 20 to 23 s each on one H200.", "relaxations of the film with the guest taken out, in r²SCAN at the searches' cutoff, in our DFT code, 2 runs (110 atoms): 368 to 727 s each on 4 vCPUs (AMD EPYC 9755).", "single points in r²SCAN, with the search for lower states, in our DFT code, 2 runs (110 atoms): 216 to 221 s each on 8 vCPUs (AMD EPYC 9755).", "single points in HSE06, then DD-PBE0, with the search for lower states, in our DFT code, 10 runs (111 atoms): 25 to 47 s each on one H100.", "the free atom in r²SCAN, in our DFT code (1 atoms): 24 s on 8 vCPUs (AMD EPYC).", "the free atom in r²SCAN+rVV10, in our DFT code (1 atoms): 32 s on 8 vCPUs (AMD EPYC).", "the free atom in PBEsol, in our DFT code (1 atoms): 15 s on 8 vCPUs (AMD EPYC).", "the free atom in HSE06, in our DFT code (1 atoms): 23 s on 8 vCPUs (AMD EPYC).", "the free atom in DD-PBE0, in our DFT code (1 atoms): 290 s on 8 vCPUs (Intel Xeon).", "the guest's own crystal, relaxed in r²SCAN, in our DFT code (1 atoms): 11 s on 8 vCPUs (AMD EPYC).", "the guest's own crystal, relaxed in r²SCAN+rVV10, in our DFT code (1 atoms): 14 s on 8 vCPUs (AMD EPYC).", "the guest's own crystal, relaxed in PBEsol, in our DFT code (1 atoms): 8 s on 8 vCPUs (AMD EPYC)."]}